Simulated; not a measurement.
{"film": "amorphous In–Ga–Zn oxide (In:Ga:Zn = 2:1:1)", "defect": "one H in an oxygen vacancy", "method": "Plane-wave PAW DFT in VASP 6.6.1, with the potentials In_d, Ga_d_GW, Zn, O and H, at 450 eV, in a periodic amorphous cell of about 72 metal atoms, made self-consistent at the one k-point (¼, ¼, ¼). Each run begins with a rough one in PBEsol, which in a charged cell gives a BRMIX warning, as it starts from neutral atoms. Every run is a single point at a structure that r²SCAN relaxed in our DFT code, in a cell that a learned potential had quenched. A defect's structure is a minimum from a search about one site. It needn't be the lowest there, nor its charge the stable one. The cell has one defect for about 100 O, and a uniform background cancels any charge. Its O are matched to the perfect film's by the least movement, which also names any vacant site, and a distance from the defect is from the nearest of that site and its H. r²SCAN and LAK are meta-GGAs, and HSE06 is a screened hybrid. A shift is a core electron's binding energy, as XPS sees it, less its element's mean in the perfect cell. An initial-state shift has no hole, and is that of the depth of r²SCAN's 1s level, for the metals too. A shift with the hole comes from the cost in total energy of taking an electron from one atom's O 1s, In 3d, Ga 2p or Zn 2p shell and out of the cell, while the valence electrons relax, without spin, and the atoms and the other core electrons are held. That cost less the 1s level's depth is set against its mean over eight O, or two atoms of that metal, drawn at random from the perfect cell, and the difference is added to the initial-state shift. A defect's cell is aligned with the perfect one on the levels of the half of the atoms that lie furthest from the defect. The atoms described are any hydroxyl's O, the nearest metal to any H on metal and, where electrons are trapped, the nearby metal or pair of metals whose spheres gain most s electrons in r²SCAN. Beside an H, those must also match the metals that hold the electrons in our DFT code. If that leaves no O or no metal, the most changed one is added, which is that within 4 Å whose 1s level the defect moves most, up or down. In, Ga and Zn count as bonded to O within 2.65, 2.35 and 2.5 Å, and to H within 2.45, 2.2 and 2.25, and H to O within 1.3.", "film's_making": "The film is modelled by 8 cubic, periodic and stoichiometric cells of 171 atoms, with no surface and no hydrogen of their own. A learned potential cooled each from a melt, at 10 K/ps from 1,900 to 700 K, at no pressure. r²SCAN relaxed the cells to zero pressure, though a cube keeps a shear stress of about 1 GPa, and aged them: it put a vacancy (neutral, and +2) or a proton at each O, or a hydride beside each metal atom, relaxed, undid that and relaxed again, and kept any form that was over 0.04 eV lower with no O–O or metal–metal bond. A wider search can still find lower ones. A sputtered or ALD film isn't made so, and its structure may differ.", "known_errors": "An initial-state shift can have the wrong sign beside a defect: in our first 450 or so defects, r²SCAN's hole added 0.4 to 1.0 eV at a hydroxyl, and took 0.3 to 1.0 eV from a metal with trapped electrons, 0.2 ± 0.1 from a hydride's metal and 0.1 ± 0.2 from an O beside a vacancy. Beside a charged defect that was alone, with no free carriers, the shifts would be roughly 0.2 eV higher for each positive charge and lower for each negative one, which can be 100% of them, and that isn't added. The few drawn atoms leave the zero of the shifts with a hole unsure by about 0.04 eV, or 8% of a shift of 0.5 eV. In five defects' cells, a cutoff of 600 eV or four k-points moved r²SCAN's shifts by at most 0.01 eV, or 2% of their mean size. Between gases, such shifts were within about 5% of those of PySCF with all electrons, though each metal had only two or three gases. No larger cell was tried, and no second code has repeated a film.", "lab_check": "Against hydroxyls' measured O 1s shifts in eight crystalline hydroxides and oxyhydroxides, r²SCAN's were 14% (0.16 eV) off on average, mostly too small, which passes our bar of 25%. LAK's and HSE06's were 12% off. In amorphous InGaZnO₄, ZnGa₂O₄ and ZnAl₂O₄, seven separations of O 1s from a metal's line, less the same in that metal's own oxide, were 92% (0.23 eV) off in r²SCAN, which misses that bar, though the sources themselves scatter by 0.1 to 0.3 eV. The shifts of metal–metal bonds in GaSe and InSe had the right sign and were 33% too small, but are too few for a test. No shift at a vacancy or a hydride was checked.", "series": "XPS shifts: single H atoms in oxygen vacancies in amorphous In–Ga–Zn oxide (In:Ga:Zn = 2:1:1)", "cell": {"name": "cell 4, site 151", "atoms_with_no_defect": "In36 Ga18 Zn18 O99", "side_Å": 13.0, "film's_density_g/cm³": 6.1}, "charge": "+1", "hydrogen_is": "H on metal", "metals_about_the_vacant_site_in_the_perfect_film": "Ga2Zn", "atoms_within_4_Å_of_the_defect_or_described_below,_by_their_numbers_in_this_cell,_xyz_in_Å": "the vacant site: -0.04 -0.34 0.07; H 170: 0.00 0.00 0.00; Ga 47: 1.34 0.73 0.69; Zn 58: -1.39 0.24 -1.08; O 145: 0.96 -2.37 0.72; Ga 40: -0.47 -1.89 1.79; Ga 39: 1.36 -1.90 -1.15; O 160: 2.50 -0.51 -0.31; O 112: -1.17 2.20 -0.80; O 161: -0.45 -2.43 -1.49; O 73: -1.11 -0.35 2.61; O 139: 0.35 2.25 1.57; O 150: -2.88 -0.13 0.21; O 154: 2.09 2.20 -0.35; O 153: 1.97 0.28 2.44; Zn 69: 0.57 2.74 -1.53; O 102: 1.19 -1.01 -2.89; O 95: -1.92 -2.85 1.21; Ga 51: -2.66 0.52 1.98; O 156: -1.76 0.05 -2.99; Ga 37: -1.23 3.39 0.90; Zn 64: -3.36 -1.99 -0.28; O 119: -2.42 2.31 1.86; O 109: 0.72 1.96 -3.28; In 11: 0.54 1.51 3.57; In 6: -0.74 -1.86 -3.49", "atoms": [{"line": "O 1s of atom 145", "is": "the most changed O within 4 Å", "neighbours_(and_how_many_O_each_metal_has)": "Ga at 1.85 Å (4 O), Ga at 1.97 Å (5 O), In at 2.13 Å (6 O)", "from_the_defect_Å": 2.36, "in_the_perfect_film": "Ga at 1.89 Å (5 O), Ga at 1.94 Å (5 O), In at 2.05 Å (6 O)", "moved_from_there_Å": 0.2, "initial-state_shift_in_r²SCAN_eV": 0.19, "of_which_the_change_from_the_perfect_film_eV": 0.46, "shift_with_the_hole_eV": {"r²SCAN": 0.31, "LAK": 0.34, "HSE06": 0.32}}, {"line": "Ga 2p of atom 47", "is": "the nearest metal to an H on metal", "neighbours": "O at 1.91, 1.95, 1.98 and 2.02 Å; H at 1.67 Å; nearest metal Ga at 2.89 Å", "from_the_defect_Å": 1.67, "in_the_perfect_film": "O at 1.86, 1.93, 1.95, 1.99 and 2.03 Å; nearest metal Ga at 2.88 Å", "moved_from_there_Å": 0.03, "initial-state_shift_in_r²SCAN_eV": 0.69, "of_which_the_change_from_the_perfect_film_eV": 0.43, "shift_with_the_hole_eV": {"r²SCAN": 0.47, "LAK": 0.5, "HSE06": 0.49}}], "other_atoms_within_4_Å": {"columns": "the atom (and its neighbours), its distance from the defect in Å, its initial-state shift in r²SCAN, and the change in that from the perfect film, in eV", "rows": ["Zn 58 (3 O and 1 H, was 4 O) 1.78 0.91 0.75", "Ga 40 (4 O, was 5 O) 2.36 0.53 0.30", "Ga 39 (5 O) 2.43 -0.12 0.32", "O 160 (In2Ga2) 2.57 0.56 0.30", "O 112 (Ga2Zn2) 2.62 0.48 0.07", "O 161 (In2Ga) 2.64 -0.22 0.41", "O 73 (Ga2Zn, was InGa2Zn) 2.75 0.90 0.30", "O 139 (InGa3) 2.77 0.16 0.13", "O 150 (GaZn3) 2.86 0.78 0.24", "O 154 (InGa2Zn) 3.06 0.80 0.05", "O 153 (In3Ga) 3.15 0.49 0.06", "Zn 69 (4 O) 3.19 0.25 0.06", "O 102 (InGa2) 3.28 -0.05 0.11", "O 95 (In2GaZn) 3.34 0.30 0.18", "Ga 51 (4 O) 3.35 -0.04 0.10", "O 156 (In2Zn2) 3.47 0.28 0.06", "Ga 37 (6 O) 3.72 0.09 0.03", "Zn 64 (5 O) 3.73 0.21 0.06", "O 119 (InGa2) 3.83 -0.41 0.04", "O 109 (InGaZn2) 3.88 0.08 0.03", "In 11 (5 O, was 6 O) 3.91 0.23 0.06", "In 6 (6 O) 3.94 0.30 0.05"]}, "initial-state_shifts_in_r²SCAN_of_the_cell's_98_O": {"mean_change_from_the_perfect_film_of_the_14_within_4_Å_eV": 0.17, "greatest_eV": {"here": 0.9, "at_the_same_sites_in_the_perfect_film": 0.82}, "number_over_+0.8_eV": {"here": 2, "at_the_same_sites_in_the_perfect_film": 1}}, "rough_addition_to_the_shifts_beside_the_defect_if_it_were_alone,_with_no_background_or_free_carriers,_as_a_point_charge_in_the_film's_calculated_static_permittivity_eV": 0.19, "mean_seconds_for_one_hole_on_16_vCPUs,_with_the_last_two_starting_from_r²SCAN's_orbitals": {"the start in PBEsol": 304, "r²SCAN": 492, "LAK": 600, "HSE06": 3026}, "run_times": ["r²SCAN ground state, with core levels and field gradients, in VASP, 2 runs (171 atoms): 772 to 868 s each on 16 vCPUs (AMD EPYC).", "single points with a core hole in r²SCAN, then LAK, then HSE06, in VASP, 2 runs (171 atoms): 4,036 to 4,810 s each on 16 vCPUs (AMD EPYC, Intel Xeon).", "LAK ground state, with core levels and field gradients, in VASP (171 atoms): 632 s on 16 vCPUs (Intel Xeon).", "HSE06 ground state, with core levels and field gradients, in VASP (171 atoms): 2,091 s on 16 vCPUs (AMD EPYC)."]}